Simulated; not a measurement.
{"formula": "YRh2Zn4", "space_group": "P4_2/mnm", "property": "electric field gradients and quadrupole couplings", "method": {"name": "r²SCAN", "program": "dft", "known_error": "In our tests on 74 crystals, 83 quadrupole couplings of various elements lay typically 10% from the measured ones, and within 25% four times in five, though small ones can be far off."}, "notes": ["The gradients are for atoms at rest. Vzz is the tensor's principal value of largest size. A coupling is the size of eQVzz/h, for the isotope's tabulated quadrupole moment Q (Stone, IAEA, INDC(NDS)-0833, 2021)."], "caution": "Some of these results are doubtful; see the notes after them.", "structure": {"cell": {"a": 7.435, "c": 4.103}, "sites": [["Y", "2a", 0, 0, 0], ["Rh", "4f", 0.2852, 0.2852, 0], ["Zn", "8i", 0.145, 0.5978, 0]], "relaxed_in": "r²SCAN", "starting_structure": "a calculated one from the Alexandria database"}, "values": {"sites": {"Y": {"Vzz_1e21_V_per_m2": -5.65, "asymmetry": 0.46}, "Rh": {"Vzz_1e21_V_per_m2": 8.05, "asymmetry": 0.96}, "Zn": {"Vzz_1e21_V_per_m2": 5.21, "asymmetry": 0.48, "Vzz_axis": "at right angles to c", "isotope": "67Zn", "quadrupole_coupling_size_MHz": 15.4, "highest_NQR_line_MHz": 4.43}}}, "ground_state": {"method": "r²SCAN", "program": "dft", "energy_above_hull_meV_per_atom": 38, "magnetic_order": "none"}, "notes_on_the_results": {"notes": ["At Y and Rh, a coarser mesh of k-points may change the gradient by up to a quarter, or by 0.04 × 10²¹ V/m² where it is small.", "Where the asymmetry is near 1, Vzz's sign and axis say little."]}, "run_times": {"this_property": ["r²SCAN single point with electric field gradients (14 atoms, 792 k-points): 16 s on 16 vCPUs (Intel Xeon).", "r²SCAN single point with electric field gradients (14 atoms, 384 k-points): 37 s on 4 vCPUs (Intel Xeon).", "Together these used 6.7 vCPU-minutes."]}}